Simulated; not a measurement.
{"series": "Guests between the atoms in SiC (F-43m)", "what_changes": "the guest", "about": "These values are gathered from the members' own records, and the series may have further members that aren't given here. A pair of members is compared in the methods that have both. The methods disagree on it if two put it in opposite orders, each by more than any stated margin, and it's otherwise too close to tell if one is within that margin. Signs are counted likewise. A percentage is null where the mean size is within the margin. Agreement between methods doesn't show that they're right.", "quantities": [{"quantity": "the donor level, at which it stops being positive, in eV below the conduction-band bottom", "methods_and_checks": ["Each member is one guest atom in a supercell at one k-point, corrected for the cell's size, and usually by a larger cell in r²SCAN, which in narrow gaps has four. With VASP its structures were searched for in PBEsol and relaxed in r²SCAN, with rVV10 where that is named. The hybrids HSE06 and DD-RSH-CAM, in our DFT code, start mainly from those and from each other's, and r²SCAN's levels are set against HSE06's band edges, so the three aren't independent. Spin–orbit coupling is left out. Where an element has several sites, members may be on different ones. A value that isn't settled is left out, and the members' own records have further doubts. On 104 measured levels r²SCAN was 14% of the gap off on average, which passed our mark. It missed on 3d metals on a site and in Ge. On 105 measured levels HSE06 was 13% of the gap off on average, which passed our mark. It missed on 3d metals on a site, on interstitials and in Ge. On 98 measured levels DD-RSH-CAM was 16% of the gap off on average, which passed our mark. It missed on 3d metals on a site, on interstitials, in Ge, on single acceptors, on interstitial hydrogen and on 3d metals. The tests of the method as it's run here weren't blind: the calculation, and our rules for which values count, were refined after results on those cases had been seen, though nothing was fitted to them. In earlier blind tests against measurement, all three passed our mark on hydrogen and missed it on single donors, and r²SCAN passed it on 3d metals and missed it on single acceptors. A level in the gap is never negative, so the tally of signs says nothing here."], "members": [{"member": "H", "note": "It is (+1/−1) in each method.", "r²SCAN": 0.43, "HSE06": 0.47, "DD-RSH-CAM": 0.56}, {"member": "Li", "note": "A hydrogen-like model gives it in each method.", "r²SCAN": 0.04, "HSE06": 0.04, "DD-RSH-CAM": 0.04}, {"member": "B", "note": "A hydrogen-like model gives it in each method.", "r²SCAN": 0.04, "HSE06": 0.04, "DD-RSH-CAM": 0.04}, {"member": "N", "note": "It was also given starting structures that our other runs suggested, which other members may have lacked. At a charge of +3 and +2 it has taken one C's site in r²SCAN, so the atom without a site is the host's.", "r²SCAN": 0.98, "HSE06": 1.1, "DD-RSH-CAM": 1.15}, {"member": "O", "note": "It was also given starting structures that our other runs suggested, which other members may have lacked. At a charge of +4 it has taken one C's site in r²SCAN, so the atom without a site is the host's.", "r²SCAN": 1.56, "HSE06": 1.75, "DD-RSH-CAM": 1.77}, {"member": "F", "note": "It is (+1/−1) in r²SCAN. It isn't settled in HSE06 and DD-RSH-CAM.", "r²SCAN": 1.07}, {"member": "Na", "note": "A hydrogen-like model gives it in each method.", "r²SCAN": 0.04, "HSE06": 0.04, "DD-RSH-CAM": 0.04}, {"member": "Mg", "note": "A hydrogen-like model gives it in each method.", "r²SCAN": 0.04, "HSE06": 0.04, "DD-RSH-CAM": 0.04}, {"member": "Al", "note": "A hydrogen-like model gives it in HSE06. None is counted, though there may be one, in r²SCAN. It isn't settled in DD-RSH-CAM.", "HSE06": 0.04}, {"member": "P", "note": "It isn't settled in r²SCAN and HSE06. It was also given starting structures that our other runs suggested, which other members may have lacked. At a charge of +5 it has taken one Si's site in r²SCAN, so the atom without a site is the host's. At a charge of +2 and +1 it has taken one C's site in r²SCAN, so the atom without a site is the host's.", "DD-RSH-CAM": 0.06}, {"member": "Cl", "note": "It was also given starting structures that our other runs suggested, which other members may have lacked. At a charge of +3 it has taken one C's site in r²SCAN, so the atom without a site is the host's.", "r²SCAN": 0.09, "HSE06": 0.08, "DD-RSH-CAM": 0.19}, {"member": "Ar", "note": "Its charges are probably the host's.", "r²SCAN": 0.09, "HSE06": 0.16, "DD-RSH-CAM": 0.28}, {"member": "K", "note": "It was also given starting structures that our other runs suggested, which other members may have lacked. At a charge of +5 and +4 it has taken one C's site in r²SCAN, so the atom without a site is the host's.", "r²SCAN": 0.14, "HSE06": 0.19, "DD-RSH-CAM": 0.31}, {"member": "Ti", "r²SCAN": 0.06, "HSE06": 0.12, "DD-RSH-CAM": 0.22}, {"member": "Mn", "note": "A hydrogen-like model gives it in r²SCAN. It isn't settled in DD-RSH-CAM.", "r²SCAN": 0.04, "HSE06": 0.11}, {"member": "Fe", "note": "It is (+2/0) in HSE06. It rests on a trapped carrier's orbital in r²SCAN.", "r²SCAN": 0.78, "HSE06": 0.84, "DD-RSH-CAM": 0.85}, {"member": "Co", "r²SCAN": 0.82, "HSE06": 0.71, "DD-RSH-CAM": 0.1}, {"member": "Ni", "r²SCAN": 1.54, "HSE06": 1.57, "DD-RSH-CAM": 0.77}, {"member": "Cu", "note": "A hydrogen-like model gives it in each method.", "r²SCAN": 0.04, "HSE06": 0.04, "DD-RSH-CAM": 0.04}, {"member": "Zn", "note": "A hydrogen-like model gives it in each method.", "r²SCAN": 0.04, "HSE06": 0.04, "DD-RSH-CAM": 0.04}, {"member": "As", "note": "A spread carrier makes it less sure in DD-RSH-CAM. It isn't settled in r²SCAN and HSE06. At a charge of +5 it has taken one Si's site in r²SCAN, so the atom without a site is the host's. At a charge of +2 and +1 it has taken one C's site in r²SCAN, so the atom without a site is the host's.", "DD-RSH-CAM": 0.04}, {"member": "Mo", "note": "It was also given starting structures that our other runs suggested, which other members may have lacked. At a charge of +4 and +3 it has taken one Si's site in r²SCAN, so the atom without a site is the host's.", "r²SCAN": 0.51, "HSE06": 0.65, "DD-RSH-CAM": 0.74}, {"member": "Pd", "note": "It was also given starting structures that our other runs suggested, which other members may have lacked.", "r²SCAN": 1.09, "HSE06": 1.34, "DD-RSH-CAM": 1.37}, {"member": "Ag", "note": "A hydrogen-like model gives it in each method.", "r²SCAN": 0.04, "HSE06": 0.04, "DD-RSH-CAM": 0.04}, {"member": "Ta", "note": "A hydrogen-like model gives it in r²SCAN. It isn't settled in HSE06 and DD-RSH-CAM. It was also given starting structures that our other runs suggested, which other members may have lacked. At a charge of +4, +3, +2 and +1 it has taken one Si's site in r²SCAN, so the atom without a site is the host's.", "r²SCAN": 0.04}, {"member": "W", "note": "It was also given starting structures that our other runs suggested, which other members may have lacked. At a charge of +4 and +3 it has taken one Si's site in r²SCAN, so the atom without a site is the host's.", "r²SCAN": 0.28, "HSE06": 0.39, "DD-RSH-CAM": 0.5}, {"member": "Pt", "note": "It is (+2/0) in HSE06. It was also given starting structures that our other runs suggested, which other members may have lacked. At a charge of +3, +2 and +1 it has taken one C's site in r²SCAN, so the atom without a site is the host's.", "r²SCAN": 0.63, "HSE06": 0.99, "DD-RSH-CAM": 0.98}, {"member": "Au", "note": "A hydrogen-like model gives it in each method. At a charge of +3, +2 and +1 it has taken one Si's site in r²SCAN, so the atom without a site is the host's.", "r²SCAN": 0.04, "HSE06": 0.04, "DD-RSH-CAM": 0.04}], "agreement": {"margin": 0.05, "all methods": {"on_each_member's_sign": {"agree": 14, "disagree": 0, "too_close_to_tell": 9}, "on_each_pair's_order": {"agree": 169, "disagree": 13, "too_close_to_tell": 71}}, "HSE06 against r²SCAN": {"on_each_member's_sign": {"agree": 14, "disagree": 0, "too_close_to_tell": 9}, "on_each_pair's_order": {"agree": 181, "disagree": 2, "too_close_to_tell": 70}, "mean_difference": 0.0622, "mean_absolute_difference_as_percent_of_the_mean_size": 17.8, "mean_absolute_difference_in_changes_between_members_as_percent_of_their_mean_size": 20.1}, "DD-RSH-CAM against r²SCAN": {"on_each_member's_sign": {"agree": 14, "disagree": 0, "too_close_to_tell": 8}, "on_each_pair's_order": {"agree": 158, "disagree": 13, "too_close_to_tell": 60}, "mean_difference": 0.0359, "mean_absolute_difference_as_percent_of_the_mean_size": 40.5, "mean_absolute_difference_in_changes_between_members_as_percent_of_their_mean_size": 48.1}}}, {"quantity": "the acceptor level, at which it turns negative, in eV above the valence-band top", "methods_and_checks": ["Each member is one guest atom in a supercell at one k-point, corrected for the cell's size, and usually by a larger cell in r²SCAN, which in narrow gaps has four. With VASP its structures were searched for in PBEsol and relaxed in r²SCAN, with rVV10 where that is named. The hybrids HSE06 and DD-RSH-CAM, in our DFT code, start mainly from those and from each other's, and r²SCAN's levels are set against HSE06's band edges, so the three aren't independent. Spin–orbit coupling is left out. Where an element has several sites, members may be on different ones. A value that isn't settled is left out, and the members' own records have further doubts. On 104 measured levels r²SCAN was 14% of the gap off on average, which passed our mark. It missed on 3d metals on a site and in Ge. On 105 measured levels HSE06 was 13% of the gap off on average, which passed our mark. It missed on 3d metals on a site, on interstitials and in Ge. On 98 measured levels DD-RSH-CAM was 16% of the gap off on average, which passed our mark. It missed on 3d metals on a site, on interstitials, in Ge, on single acceptors, on interstitial hydrogen and on 3d metals. The tests of the method as it's run here weren't blind: the calculation, and our rules for which values count, were refined after results on those cases had been seen, though nothing was fitted to them. In earlier blind tests against measurement, all three passed our mark on hydrogen and missed it on single donors, and r²SCAN passed it on 3d metals and missed it on single acceptors. A level in the gap is never negative, so the tally of signs says nothing here."], "members": [{"member": "H", "note": "It is (+1/−1) in each method.", "r²SCAN": 1.8, "HSE06": 1.75, "DD-RSH-CAM": 1.88}, {"member": "Li", "note": "None was found in each method."}, {"member": "B", "note": "None was found in each method."}, {"member": "N", "note": "None is counted, though there may be one, in r²SCAN. It was also given starting structures that our other runs suggested, which other members may have lacked. At a charge of +3 and +2 it has taken one C's site in r²SCAN, so the atom without a site is the host's.", "HSE06": 2.22, "DD-RSH-CAM": 2.41}, {"member": "O", "note": "None is counted, though there may be one, in HSE06. It isn't settled in r²SCAN and DD-RSH-CAM. It was also given starting structures that our other runs suggested, which other members may have lacked. At a charge of +4 it has taken one C's site in r²SCAN, so the atom without a site is the host's."}, {"member": "F", "note": "It is (+1/−1) in r²SCAN. It isn't settled in HSE06 and DD-RSH-CAM.", "r²SCAN": 1.15}, {"member": "Na", "note": "None was found in each method."}, {"member": "Mg", "note": "None is counted, though there may be one, in each method."}, {"member": "Al", "note": "None is counted, though there may be one, in r²SCAN and HSE06. It isn't settled in DD-RSH-CAM."}, {"member": "Cl", "note": "None is counted, though there may be one, in each method. It was also given starting structures that our other runs suggested, which other members may have lacked. At a charge of +3 it has taken one C's site in r²SCAN, so the atom without a site is the host's."}, {"member": "Ar", "note": "None was found in each method. Its charges are probably the host's."}, {"member": "Ti", "note": "None was found in each method."}, {"member": "Cr", "note": "None is counted, though there may be one, in each method."}, {"member": "Mn", "note": "None was found in r²SCAN and HSE06. It isn't settled in DD-RSH-CAM."}, {"member": "Fe", "note": "None was found in r²SCAN and DD-RSH-CAM. None is counted, though there may be one, in HSE06."}, {"member": "Co", "note": "None was found in DD-RSH-CAM.", "r²SCAN": 1.8, "HSE06": 1.98}, {"member": "Ni", "note": "None is counted, though there may be one, in each method."}, {"member": "Cu", "note": "None was found in each method."}, {"member": "Zn", "note": "None is counted, though there may be one, in each method."}, {"member": "As", "note": "None was found in DD-RSH-CAM. None is counted, though there may be one, in r²SCAN and HSE06. At a charge of +5 it has taken one Si's site in r²SCAN, so the atom without a site is the host's. At a charge of +2 and +1 it has taken one C's site in r²SCAN, so the atom without a site is the host's."}, {"member": "Mo", "note": "None was found in HSE06. None is counted, though there may be one, in r²SCAN and DD-RSH-CAM. It was also given starting structures that our other runs suggested, which other members may have lacked. At a charge of +4 and +3 it has taken one Si's site in r²SCAN, so the atom without a site is the host's."}, {"member": "Ru", "note": "None is counted, though there may be one, in r²SCAN. It isn't settled in HSE06 and DD-RSH-CAM."}, {"member": "Pd", "note": "None is counted, though there may be one, in each method. It was also given starting structures that our other runs suggested, which other members may have lacked."}, {"member": "Ag", "note": "None is counted, though there may be one, in each method."}, {"member": "Ta", "note": "None was found in r²SCAN. It isn't settled in HSE06 and DD-RSH-CAM. It was also given starting structures that our other runs suggested, which other members may have lacked. At a charge of +4, +3, +2 and +1 it has taken one Si's site in r²SCAN, so the atom without a site is the host's."}, {"member": "W", "note": "None is counted, though there may be one, in each method. It was also given starting structures that our other runs suggested, which other members may have lacked. At a charge of +4 and +3 it has taken one Si's site in r²SCAN, so the atom without a site is the host's."}, {"member": "Pt", "note": "None is counted, though there may be one, in each method. It was also given starting structures that our other runs suggested, which other members may have lacked. At a charge of +3, +2 and +1 it has taken one C's site in r²SCAN, so the atom without a site is the host's."}, {"member": "Au", "note": "None was found in HSE06 and DD-RSH-CAM. None is counted, though there may be one, in r²SCAN. At a charge of +3, +2 and +1 it has taken one Si's site in r²SCAN, so the atom without a site is the host's."}], "agreement": {"margin": 0.05, "all methods": {"on_each_member's_sign": {"agree": 3, "disagree": 0}, "on_each_pair's_order": {"agree": 1, "disagree": 0, "too_close_to_tell": 1}}, "HSE06 against r²SCAN": {"on_each_member's_sign": {"agree": 2, "disagree": 0}, "on_each_pair's_order": {"agree": 0, "disagree": 0, "too_close_to_tell": 1}, "mean_difference": 0.065, "mean_absolute_difference_as_percent_of_the_mean_size": 6.4, "mean_absolute_difference_in_changes_between_members_as_percent_of_their_mean_size": null}}}, {"quantity": "formation energy from the elements at 0 K, with the Fermi level in mid-gap, in eV", "methods_and_checks": ["The guest comes from its element at 0 K, and any atom that it replaces returns to its own, so no compound limits their chemical potentials. The Fermi level is in the middle of HSE06's gap, and each method has its own lowest charge there. The elements have r²SCAN's structures and magnetic orders in each method, but for weak moments and moves worth under 0.05 eV, and any change that r²SCAN found in a larger supercell is added in each. Unless it's noted otherwise, the r²SCAN and rev-vdW-DF2 values are VASP's, shifted by our DFT code's difference from it on single points in r²SCAN. The HSE06 value comes from the same code and supercells as its levels, with no dispersion forces. The rev-vdW-DF2 value comes from single points in VASP on r²SCAN's structures and spins, at each charge within 0.5 eV of the lowest in r²SCAN. HSE06's and rev-vdW-DF2's formation energies haven't been checked against measurements."], "members": [{"member": "H", "r²SCAN": 1.68, "HSE06": 1.7, "rev-vdW-DF2": 1.7}, {"member": "Li", "r²SCAN": 0.69, "HSE06": 0.72, "rev-vdW-DF2": 0.79}, {"member": "B", "r²SCAN": 4.42, "HSE06": 4.56, "rev-vdW-DF2": 4.41}, {"member": "N", "note": "It was also given starting structures that our other runs suggested, which other members may have lacked. At a charge of +3 and +2 it has taken one C's site in r²SCAN, so the atom without a site is the host's.", "r²SCAN": 4.17, "HSE06": 4.41, "rev-vdW-DF2": 4.29}, {"member": "O", "note": "It was also given starting structures that our other runs suggested, which other members may have lacked. At a charge of +4 it has taken one C's site in r²SCAN, so the atom without a site is the host's.", "r²SCAN": 1.28, "HSE06": 1.3, "rev-vdW-DF2": 1.17}, {"member": "F", "note": "The charge in mid-gap is +1 in r²SCAN, −1 in rev-vdW-DF2.", "r²SCAN": 1.93, "rev-vdW-DF2": 1.89}, {"member": "Na", "r²SCAN": 6.32, "HSE06": 6.46, "rev-vdW-DF2": 6.38}, {"member": "Mg", "r²SCAN": 4.55, "HSE06": 4.69, "rev-vdW-DF2": 4.71}, {"member": "Al", "r²SCAN": 4.38, "HSE06": 4.54, "rev-vdW-DF2": 4.67}, {"member": "Cl", "note": "It was also given starting structures that our other runs suggested, which other members may have lacked. At a charge of +3 it has taken one C's site in r²SCAN, so the atom without a site is the host's.", "r²SCAN": 8.23, "HSE06": 8.19, "rev-vdW-DF2": 7.8}, {"member": "Ar", "note": "Its charges are probably the host's.", "r²SCAN": 13.83, "HSE06": 13.92, "rev-vdW-DF2": 13.2}, {"member": "K", "note": "It was also given starting structures that our other runs suggested, which other members may have lacked. At a charge of +5 and +4 it has taken one C's site in r²SCAN, so the atom without a site is the host's.", "r²SCAN": 13.18, "rev-vdW-DF2": 12.81}, {"member": "Ti", "note": "HSE06's value rests on elemental Ti, and a hybrid is poorly suited to a metal with partly filled d bands.", "r²SCAN": 5.5, "HSE06": 5.46, "rev-vdW-DF2": 5.41}, {"member": "Cr", "r²SCAN": 5.26, "rev-vdW-DF2": 5.31}, {"member": "Mn", "note": "The charge in mid-gap is +2 in r²SCAN, +2 in HSE06, +1 in rev-vdW-DF2. HSE06's value rests on elemental Mn, and a hybrid is poorly suited to a magnetic metal.", "r²SCAN": 4.36, "HSE06": 4.34, "rev-vdW-DF2": 4.37}, {"member": "Fe", "note": "HSE06's value rests on elemental Fe, and a hybrid is poorly suited to a magnetic metal.", "r²SCAN": 4.7, "HSE06": 4.8, "rev-vdW-DF2": 4.51}, {"member": "Co", "note": "The charge in mid-gap is +1 in r²SCAN, +1 in HSE06, 0 in rev-vdW-DF2. HSE06's value rests on elemental Co, and a hybrid is poorly suited to a magnetic metal.", "r²SCAN": 4.33, "HSE06": 4.0, "rev-vdW-DF2": 4.41}, {"member": "Ni", "note": "HSE06's value rests on elemental Ni, and a hybrid is poorly suited to a magnetic metal.", "r²SCAN": 3.71, "HSE06": 3.48, "rev-vdW-DF2": 3.64}, {"member": "Cu", "r²SCAN": 4.23, "HSE06": 4.21, "rev-vdW-DF2": 4.32}, {"member": "Zn", "r²SCAN": 5.38, "HSE06": 5.57, "rev-vdW-DF2": 5.61}, {"member": "As", "note": "At a charge of +5 it has taken one Si's site in r²SCAN, so the atom without a site is the host's. At a charge of +2 and +1 it has taken one C's site in r²SCAN, so the atom without a site is the host's.", "r²SCAN": 8.52, "HSE06": 8.64, "rev-vdW-DF2": 8.72}, {"member": "Mo", "note": "HSE06's value rests on elemental Mo, and a hybrid is poorly suited to a metal with partly filled d bands. It was also given starting structures that our other runs suggested, which other members may have lacked. At a charge of +4 and +3 it has taken one Si's site in r²SCAN, so the atom without a site is the host's.", "r²SCAN": 8.91, "HSE06": 8.57, "rev-vdW-DF2": 8.85}, {"member": "Ru", "r²SCAN": 6.28, "rev-vdW-DF2": 6.44}, {"member": "Pd", "note": "The charge in mid-gap is +1 in r²SCAN, 0 in HSE06, 0 in rev-vdW-DF2. HSE06's value rests on elemental Pd, and a hybrid is poorly suited to a metal with partly filled d bands. It was also given starting structures that our other runs suggested, which other members may have lacked.", "r²SCAN": 7.72, "HSE06": 7.2, "rev-vdW-DF2": 7.53}, {"member": "Ag", "r²SCAN": 9.51, "HSE06": 9.44, "rev-vdW-DF2": 9.29}, {"member": "Ta", "note": "It was also given starting structures that our other runs suggested, which other members may have lacked. At a charge of +4, +3, +2 and +1 it has taken one Si's site in r²SCAN, so the atom without a site is the host's.", "r²SCAN": 8.67, "rev-vdW-DF2": 8.87}, {"member": "W", "note": "The charge in mid-gap is +3 in r²SCAN, +1 in HSE06, +1 in rev-vdW-DF2. HSE06's value rests on elemental W, and a hybrid is poorly suited to a metal with partly filled d bands. It was also given starting structures that our other runs suggested, which other members may have lacked. At a charge of +4 and +3 it has taken one Si's site in r²SCAN, so the atom without a site is the host's.", "r²SCAN": 9.81, "HSE06": 10.0, "rev-vdW-DF2": 9.84}, {"member": "Pt", "note": "HSE06's value rests on elemental Pt, and a hybrid is poorly suited to a metal with partly filled d bands. It was also given starting structures that our other runs suggested, which other members may have lacked. At a charge of +3, +2 and +1 it has taken one C's site in r²SCAN, so the atom without a site is the host's.", "r²SCAN": 8.01, "HSE06": 8.04, "rev-vdW-DF2": 8.01}, {"member": "Au", "note": "At a charge of +3, +2 and +1 it has taken one Si's site in r²SCAN, so the atom without a site is the host's.", "r²SCAN": 9.36, "HSE06": 9.29, "rev-vdW-DF2": 9.21}], "agreement": {"margin": 0.1, "all methods": {"on_each_member's_sign": {"agree": 29, "disagree": 0}, "on_each_pair's_order": {"agree": 382, "disagree": 5, "too_close_to_tell": 19}}, "rev-vdW-DF2 against r²SCAN": {"on_each_member's_sign": {"agree": 29, "disagree": 0}, "on_each_pair's_order": {"agree": 384, "disagree": 4, "too_close_to_tell": 18}, "mean_difference": -0.0262, "mean_absolute_difference_as_percent_of_the_mean_size": 2.4, "mean_absolute_difference_in_changes_between_members_as_percent_of_their_mean_size": 6.1}, "HSE06 against r²SCAN": {"on_each_member's_sign": {"agree": 24, "disagree": 0}, "on_each_pair's_order": {"agree": 264, "disagree": 2, "too_close_to_tell": 10}, "mean_difference": -0.00292, "mean_absolute_difference_as_percent_of_the_mean_size": 2.3, "mean_absolute_difference_in_changes_between_members_as_percent_of_their_mean_size": 5.8}}}, {"quantity": "its charge with the Fermi level in mid-gap", "methods_and_checks": ["Each member is one guest atom in a supercell at one k-point, corrected for the cell's size, and usually by a larger cell in r²SCAN, which in narrow gaps has four. With VASP its structures were searched for in PBEsol and relaxed in r²SCAN, with rVV10 where that is named. The hybrids HSE06 and DD-RSH-CAM, in our DFT code, start mainly from those and from each other's, and r²SCAN's levels are set against HSE06's band edges, so the three aren't independent. Spin–orbit coupling is left out. Where an element has several sites, members may be on different ones. A value that isn't settled is left out, and the members' own records have further doubts. On 104 measured levels r²SCAN was 14% of the gap off on average, which passed our mark. It missed on 3d metals on a site and in Ge. On 105 measured levels HSE06 was 13% of the gap off on average, which passed our mark. It missed on 3d metals on a site, on interstitials and in Ge. On 98 measured levels DD-RSH-CAM was 16% of the gap off on average, which passed our mark. It missed on 3d metals on a site, on interstitials, in Ge, on single acceptors, on interstitial hydrogen and on 3d metals. The tests of the method as it's run here weren't blind: the calculation, and our rules for which values count, were refined after results on those cases had been seen, though nothing was fitted to them. In earlier blind tests against measurement, all three passed our mark on hydrogen and missed it on single donors, and r²SCAN passed it on 3d metals and missed it on single acceptors. In the tallies, a charge of 0 or two equal charges count as too close to tell."], "members": [{"member": "H", "r²SCAN": 1.0, "HSE06": 1.0, "DD-RSH-CAM": 1.0}, {"member": "Li", "r²SCAN": 1.0, "HSE06": 1.0, "DD-RSH-CAM": 1.0}, {"member": "B", "r²SCAN": 3.0, "HSE06": 3.0, "DD-RSH-CAM": 3.0}, {"member": "N", "note": "It was also given starting structures that our other runs suggested, which other members may have lacked. At a charge of +3 and +2 it has taken one C's site in r²SCAN, so the atom without a site is the host's.", "r²SCAN": 1.0, "HSE06": 1.0, "DD-RSH-CAM": 1.0}, {"member": "O", "note": "It was also given starting structures that our other runs suggested, which other members may have lacked. At a charge of +4 it has taken one C's site in r²SCAN, so the atom without a site is the host's.", "r²SCAN": 0.0, "HSE06": 0.0}, {"member": "F", "r²SCAN": 1.0}, {"member": "Na", "r²SCAN": 1.0, "HSE06": 1.0, "DD-RSH-CAM": 1.0}, {"member": "Mg", "r²SCAN": 2.0, "HSE06": 2.0, "DD-RSH-CAM": 2.0}, {"member": "Al", "r²SCAN": 3.0, "HSE06": 3.0}, {"member": "Cl", "note": "It was also given starting structures that our other runs suggested, which other members may have lacked. At a charge of +3 it has taken one C's site in r²SCAN, so the atom without a site is the host's.", "r²SCAN": 1.0, "HSE06": 1.0, "DD-RSH-CAM": 1.0}, {"member": "Ar", "note": "Its charges are probably the host's.", "r²SCAN": 2.0, "HSE06": 2.0, "DD-RSH-CAM": 2.0}, {"member": "K", "note": "It was also given starting structures that our other runs suggested, which other members may have lacked. At a charge of +5 and +4 it has taken one C's site in r²SCAN, so the atom without a site is the host's.", "r²SCAN": 1.0}, {"member": "Ti", "r²SCAN": 3.0, "HSE06": 3.0, "DD-RSH-CAM": 3.0}, {"member": "Cr", "r²SCAN": 1.0}, {"member": "Mn", "r²SCAN": 2.0, "HSE06": 2.0}, {"member": "Fe", "r²SCAN": 2.0, "HSE06": 2.0, "DD-RSH-CAM": 3.0}, {"member": "Co", "r²SCAN": 1.0, "HSE06": 1.0, "DD-RSH-CAM": 1.0}, {"member": "Ni", "r²SCAN": 0.0, "HSE06": 0.0, "DD-RSH-CAM": 1.0}, {"member": "Cu", "r²SCAN": 1.0, "HSE06": 1.0, "DD-RSH-CAM": 1.0}, {"member": "Zn", "r²SCAN": 2.0, "HSE06": 2.0, "DD-RSH-CAM": 2.0}, {"member": "As", "note": "At a charge of +5 it has taken one Si's site in r²SCAN, so the atom without a site is the host's. At a charge of +2 and +1 it has taken one C's site in r²SCAN, so the atom without a site is the host's.", "r²SCAN": 2.0, "HSE06": 2.0, "DD-RSH-CAM": 2.0}, {"member": "Mo", "note": "It was also given starting structures that our other runs suggested, which other members may have lacked. At a charge of +4 and +3 it has taken one Si's site in r²SCAN, so the atom without a site is the host's.", "r²SCAN": 1.0, "HSE06": 1.0, "DD-RSH-CAM": 1.0}, {"member": "Ru", "r²SCAN": 2.0}, {"member": "Pd", "note": "It was also given starting structures that our other runs suggested, which other members may have lacked.", "r²SCAN": 1.0, "HSE06": 0.0, "DD-RSH-CAM": 0.0}, {"member": "Ag", "r²SCAN": 1.0, "HSE06": 1.0, "DD-RSH-CAM": 1.0}, {"member": "Ta", "note": "It was also given starting structures that our other runs suggested, which other members may have lacked. At a charge of +4, +3, +2 and +1 it has taken one Si's site in r²SCAN, so the atom without a site is the host's.", "r²SCAN": 3.0}, {"member": "W", "note": "It was also given starting structures that our other runs suggested, which other members may have lacked. At a charge of +4 and +3 it has taken one Si's site in r²SCAN, so the atom without a site is the host's.", "r²SCAN": 3.0, "HSE06": 1.0, "DD-RSH-CAM": 3.0}, {"member": "Pt", "note": "It was also given starting structures that our other runs suggested, which other members may have lacked. At a charge of +3, +2 and +1 it has taken one C's site in r²SCAN, so the atom without a site is the host's.", "r²SCAN": 2.0, "HSE06": 2.0, "DD-RSH-CAM": 2.0}, {"member": "Au", "note": "At a charge of +3, +2 and +1 it has taken one Si's site in r²SCAN, so the atom without a site is the host's.", "r²SCAN": 1.0, "HSE06": 1.0, "DD-RSH-CAM": 1.0}], "agreement": {"all methods": {"on_each_member's_sign": {"agree": 21, "disagree": 0, "too_close_to_tell": 3}, "on_each_pair's_order": {"agree": 162, "disagree": 8, "too_close_to_tell": 106}}, "HSE06 against r²SCAN": {"on_each_member's_sign": {"agree": 21, "disagree": 0, "too_close_to_tell": 3}, "on_each_pair's_order": {"agree": 174, "disagree": 7, "too_close_to_tell": 95}, "mean_difference": -0.125, "mean_absolute_difference_as_percent_of_the_mean_size": 8.1, "mean_absolute_difference_in_changes_between_members_as_percent_of_their_mean_size": 25.1}, "DD-RSH-CAM against r²SCAN": {"on_each_member's_sign": {"agree": 19, "disagree": 0, "too_close_to_tell": 2}, "on_each_pair's_order": {"agree": 123, "disagree": 1, "too_close_to_tell": 86}, "mean_difference": 0.0476, "mean_absolute_difference_as_percent_of_the_mean_size": 9.4, "mean_absolute_difference_in_changes_between_members_as_percent_of_their_mean_size": 31.9}}}, {"quantity": "the distance from the guest to its nearest atom at that charge, in Å", "methods_and_checks": ["It is VASP's, in the first supercell, after a search in PBEsol, and wasn't checked against measurement. Each functional relaxes from the last one's structure, and stops once it's predicted to gain under 8 meV more (16 in r²SCAN, after its first step), so distances may be a few hundredths of an Å off its own minimum, or still the last one's."], "members": [{"member": "H", "r²SCAN": 1.11}, {"member": "Li", "r²SCAN": 1.89}, {"member": "B", "r²SCAN": 1.73}, {"member": "N", "note": "It was also given starting structures that our other runs suggested, which other members may have lacked. At a charge of +3 and +2 it has taken one C's site in r²SCAN, so the atom without a site is the host's.", "r²SCAN": 1.33}, {"member": "O", "note": "It was also given starting structures that our other runs suggested, which other members may have lacked. At a charge of +4 it has taken one C's site in r²SCAN, so the atom without a site is the host's.", "r²SCAN": 1.4}, {"member": "F", "r²SCAN": 1.51}, {"member": "Na", "r²SCAN": 1.98}, {"member": "Mg", "r²SCAN": 1.94}, {"member": "Al", "r²SCAN": 1.89}, {"member": "Cl", "note": "It was also given starting structures that our other runs suggested, which other members may have lacked. At a charge of +3 it has taken one C's site in r²SCAN, so the atom without a site is the host's.", "r²SCAN": 1.67}, {"member": "Ar", "note": "Its charges are probably the host's.", "r²SCAN": 1.76}, {"member": "K", "note": "It was also given starting structures that our other runs suggested, which other members may have lacked. At a charge of +5 and +4 it has taken one C's site in r²SCAN, so the atom without a site is the host's.", "r²SCAN": 2.0}, {"member": "Ti", "r²SCAN": 1.94}, {"member": "Cr", "r²SCAN": 1.98}, {"member": "Mn", "r²SCAN": 1.96}, {"member": "Fe", "r²SCAN": 2.08}, {"member": "Co", "r²SCAN": 1.82}, {"member": "Ni", "r²SCAN": 1.98}, {"member": "Cu", "r²SCAN": 1.96}, {"member": "Zn", "r²SCAN": 1.95}, {"member": "As", "note": "At a charge of +5 it has taken one Si's site in r²SCAN, so the atom without a site is the host's. At a charge of +2 and +1 it has taken one C's site in r²SCAN, so the atom without a site is the host's.", "r²SCAN": 2.18}, {"member": "Mo", "note": "It was also given starting structures that our other runs suggested, which other members may have lacked. At a charge of +4 and +3 it has taken one Si's site in r²SCAN, so the atom without a site is the host's.", "r²SCAN": 2.16}, {"member": "Ru", "r²SCAN": 2.15}, {"member": "Pd", "note": "It was also given starting structures that our other runs suggested, which other members may have lacked.", "r²SCAN": 1.98}, {"member": "Ag", "r²SCAN": 2.06}, {"member": "Ta", "note": "It was also given starting structures that our other runs suggested, which other members may have lacked. At a charge of +4, +3, +2 and +1 it has taken one Si's site in r²SCAN, so the atom without a site is the host's.", "r²SCAN": 1.98}, {"member": "W", "note": "It was also given starting structures that our other runs suggested, which other members may have lacked. At a charge of +4 and +3 it has taken one Si's site in r²SCAN, so the atom without a site is the host's.", "r²SCAN": 1.96}, {"member": "Pt", "note": "It was also given starting structures that our other runs suggested, which other members may have lacked. At a charge of +3, +2 and +1 it has taken one C's site in r²SCAN, so the atom without a site is the host's.", "r²SCAN": 2.23}, {"member": "Au", "note": "At a charge of +3, +2 and +1 it has taken one Si's site in r²SCAN, so the atom without a site is the host's.", "r²SCAN": 2.06}]}]}